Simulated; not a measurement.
{"formula": "Se2S", "space_group": "C2", "property": "point defect", "of": {"defect": "P on S's site"}, "method": {"name": "DD-RSH-CAM supercell at one k-point, with the atoms held where r²SCAN+rVV10 left them after a search in PBEsol, and corrected for its size", "program": "VASP 6.6.1, with our DFT code for the band gap and the permittivities, and pydefect 0.10.1 for the correction", "known_error": "Four deep acceptors' levels were 0.4 to 1.2 eV deeper than measured."}, "notes": ["Charges from +1 to −1 were calculated, in a supercell of 48 atoms whose images lie 11.5 Å apart. There, at one mean-value k-point, away from Γ, VASP relaxed ten defect structures with PBEsol, and then, with r²SCAN+rVV10, the best at each charge that the defect held. A relaxation stops, often at its first step in the second functional, once it is predicted to gain under 4 meV more in the first or 8 meV in the second, and that gain is counted. One that runs out of steps may have up to 50 meV left. The size correction (after Kumagai and Oba) uses a static permittivity of 6.5 to 12.2 by axis.", "Only the nearest neighbours are listed, so longer bonds may be left out.", "The remaining notes are on the crystal's structure and ground state.", "The gap in r²SCAN+rVV10 is typically 20 to 30% too narrow, by our tests."], "caution": "Some of these results are doubtful; see the notes after them.", "structure": {"cell": {"a": 7.288, "b": 4.448, "c": 4.824, "beta": 90.69}, "sites": [["Se", "4c", 0.1148, 0, 0.3256], ["S", "2a", 0, 0.6933, 0]], "relaxed_in": "r²SCAN+rVV10", "starting_structure": "a calculated one from the Alexandria database"}, "values": {"host_band_gap_eV": 2.26, "stable_charges": [0, -1], "transition_levels": [{"charges": "0/-1", "above_valence_band_eV": 1.19, "below_conduction_band_eV": 1.07}]}, "ground_state": {"method": "r²SCAN+rVV10", "program": "our DFT code", "energy_above_hull_meV_per_atom": 35, "magnetic_order": "none"}, "notes_on_the_results": {"notes": ["VASP then ran DD-RSH-CAM on three of the defect's structures and on the perfect cell, with the atoms held. Those are the states that were stable in r²SCAN or might become so, and the hybrid hasn't tested any other charge. The valence-band top is the perfect cell's highest level, moved by r²SCAN's step from its k-point to the true top, and the gap of 2.3 eV is DD-RSH-CAM's by our DFT code. DD-RSH-CAM's share of exact exchange falls from 100% at short range to 12% at long range, which is the inverse of the crystal's electronic permittivity, and is half way between at 0.4 Å.", "As the Fermi level rises through the gap, the defect's charge goes from 0 to −1. (0/−1) lies 1.19 eV above the valence-band top and 1.07 eV below the conduction-band bottom. No positive state was found to be stable in the gap.", "Counting from the valence-band top, the study from r²SCAN+rVV10's energies, in HSE06's gap of 2.0 eV, has (0/−1) at 0.82 eV. That puts (0/−1) 1.23 eV below HSE06's conduction-band bottom.", "At a charge of −1, it has 3 Se at 2.28 to 2.67 Å, where S had 2 Se at 2.24 Å, and lies 0.3 Å off the site. At a charge of 0, with one unpaired electron and 57% of the atoms' spin on one Se, it has 3 Se at 2.31 to 2.39 Å, where S had 2 Se at 2.24 Å, and lies 0.3 Å off the site, and one Se atom has moved 0.7 Å towards the defect's site.", "At a charge of 0, DD-RSH-CAM leaves a force of 0.7 eV/Å, net of any in the perfect cell, on an atom, so that state might gain up to some tenths of an eV by relaxing."]}, "run_times": {"this_property": ["Our DFT code, r²SCAN DFPT permittivity and Born charges with their ground state (3 atoms, 180 k-points, further k-points of its own for the field's response): 40 s on 4 vCPUs (AMD EPYC).", "Our DFT code, RPA@r²SCAN dielectric matrix at one q-point with its ground state (3 atoms, 9 k-points, 702 empty bands, 150 eV screening cutoff): 22 s on 4 vCPUs (Intel Xeon).", "Our DFT code, DD-RSH-CAM single point (3 atoms, 180 k-points): 22 s on 16 vCPUs (AMD EPYC).", "Our DFT code, DD-RSH-CAM's screened stand-in single point with band energies (3 atoms, 180 k-points, bands at 7 k-points): 52 s on 16 vCPUs (Intel Xeon).", "Our DFT code, r²SCAN single point, 2 runs (3 atoms): 6 s (128 k-points) and 9 s (486 k-points) on 4 vCPUs (Intel Xeon).", "Our DFT code, r²SCAN single point with band energies, 3 runs (3 atoms, 128 k-points): from 6 s (bands at 27 k-points) to 11 s (bands at 215 k-points) on 4 vCPUs (Intel Xeon), summing to 24 s.", "Our DFT code, HSE06 single point with band energies (3 atoms, 180 k-points, bands at 7 k-points): 59 s on 16 vCPUs (Intel Xeon).", "Our DFT code, r²SCAN single point with band energies (3 atoms, 240 k-points, bands at 4 k-points): 4 s on 4 vCPUs (AMD EPYC).", "Our DFT code, r²SCAN DFPT Γ-point phonons, permittivity and Born charges with their ground state (3 atoms, 180 k-points, further k-points of its own for the field's response): 17 s on 16 vCPUs (Intel Xeon).", "pydefect, finite-size charge corrections, 11 runs: 1 to 2 s each on 4 vCPUs, summing to 21 s.", "Its runs, timed or not, include those on the perfect crystal, and the semilocal search for the defect's structures."]}}